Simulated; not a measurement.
{"formula": "Mg3Ir2Cu", "space_group": "Cmmm", "property": "orbital make-up of the electronic states", "method": {"name": "r²SCAN, with Löwdin's projections of the states", "program": "our DFT code", "known_error": "In our tests on 61 crystals, our DFT code and VASP agreed within 0.05 eV on a centre and 1 point on a share nine times in ten, but another choice of orbitals often changes a share by 10 to 60% of itself, and typically moves a centre by 0.1 eV, or by 0.3 for an early metal's d and 0.7 for a metal's p."}, "notes": ["Our DFT code projects the states on free atoms' orbitals, made orthogonal by Löwdin's method, and our own script averages over energy, so counts and shares are approximate.", "A shell's centre is the mean energy of the middle 80% of its filled states, over all its element's atoms, and its marks are the means around their 10% and 90% points. Its count includes its share of the bonds, so a formally empty shell has one too.", "Energies are from the Fermi level, and states are counted down to −12 eV. A shell may have gaps between its marks, so its centre is a mean and needn't be a level. Weight in a distant band can pull a mark far out, and the centre too.", "Densities of states are of both spins, and are converged to about 5%, except beside narrow peaks and in dips. Those at the Fermi level are averaged over about 0.1 eV, so beside a steep edge they take in its tail.", "These states are calculated without spin–orbit coupling, which would split Ir 5d."], "caution": "Some of these results are doubtful; see the notes after them.", "structure": {"cell": {"a": 4.297, "b": 12.942, "c": 3.188}, "sites": [["Mg", "2a", 0, 0, 0], ["Mg", "4i", 0, 0.3283, 0], ["Ir", "4j", 0, 0.1605, 0.5], ["Cu", "2c", 0.5, 0, 0.5]], "relaxed_in": "r²SCAN", "starting_structure": "a calculated one from the Alexandria database"}, "values": {"filled_shells": {"Ir 5d": {"electrons_per_atom": 8.7, "centre_eV": -2.14, "lower_mark_eV": -3.9, "upper_mark_eV": -0.8}, "Cu 3d": {"electrons_per_atom": 9.8, "centre_eV": -3.03, "lower_mark_eV": -3.8, "upper_mark_eV": -2.1}}, "states_at_the_fermi_level_per_eV_per_atom": 0.22, "mean_states_per_eV_per_atom_in_ranges_from_the_fermi_level": {"−1.5 to 0 eV": 0.84, "−0.3 to 0 eV": 0.29, "0 to 0.3 eV": 0.18, "0 to 1.5 eV": 0.29}, "shares_at_the_fermi_level_percent": {"Ir 5d": 44, "Cu 3d": 3, "the rest": 52}, "states_at_the_fermi_level_per_eV_per_atom_of_its_element": {"Ir 5d": 0.29, "Cu 3d": 0.046}}, "ground_state": {"method": "r²SCAN", "program": "our DFT code", "energy_above_hull_meV_per_atom": 39, "magnetic_order": "none"}, "notes_on_the_results": {"notes": ["Within 1.5 eV of the Fermi level the density of states, per eV and atom and averaged over about 0.1 eV, is highest (1.67) at the lower end of that range. Within 1.5 eV of the Fermi level it is lowest (0.17) at +0.20 eV.", "The rest of the states lies in shells that aren't named, such as most elements' outer s, or in no orbital, as between the atoms. At the Fermi level it is so large that the named shells are a poor description. Most metals' empty p shells aren't projected on, so their neighbours' counts and shares take in part of that weight."]}, "run_times": {"this_property": ["Our DFT code, r²SCAN single point with density of states (6 atoms, 891 k-points, 5,376-point k-mesh for the density of states): 19 s on 16 vCPUs (AMD EPYC)."]}}